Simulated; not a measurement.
{"formula": "HfCoRh4Zn2", "space_group": "P4/mmm", "property": "relaxed structure and formation energy", "method": {"name": "r²SCAN", "program": "dft", "known_error": "On magnetic metals in our tests, it missed measured formation enthalpies by 0.08 eV per atom and volumes by 2% on average. Its competing phases and elements may have used any of our builds. Put on one zero, their energies agreed within 0.13 meV per atom in nine of ten, but about one magnetic run in fifty ended in another state."}, "notes": ["A learned potential took the relaxation's first steps, and DFT finished it. No distortion of lower symmetry was looked for, except any that an order of spins or orbitals brings, so the crystal may be unstable against one.", "The values with spin–orbit coupling rest on a further run, with no atom moved and the spins started along c. All the others leave it out.", "The hull is built from a list of measured and predicted phases of these elements, in the same method. Most of those were relaxed by a learned potential and then loosely by DFT, which in a few left the potential's cell as it was.", "In our tests the cohesive energies of 22 transition metals missed by 0.4 eV per atom on average, and a compound carries its elements' errors in proportion.", "The states at the Fermi level are averaged over about 0.1 eV.", "A label such as Zn1 counts that element's sites, in the structure's order.", "Our list of phases has no other structure of this formula, so none was compared.", "r²SCAN puts the magnetic metals Cr, Fe and Co too low in energy beside many of their compounds, so one that has been made can seem unstable, most of all where that element is among its competing phases. In our tests, the formation energies of CoSb, Co₂P, Zr₂Co, HfCo₂, FeGe, FeSi and Cr₃Si lay about 0.1 to 0.2 eV per atom above measured ones, but those of Pt's alloys with Cr or Fe (CrPt₃, FePt, FePt₃ and Fe₃Pt) lay about as far below.", "r²SCAN can give a metal moments that are too large, or that the real one lacks, and can choose the wrong order."], "values": {"formation_energy_eV_per_atom": -0.557, "energy_above_hull_meV_per_atom": 48, "cohesive_energy_eV_per_atom": 5.03, "band_gap_eV": 0.0, "states_at_fermi_level_per_eV_per_atom": 0.63, "unenhanced_sommerfeld_coefficient_mJ_per_K2_per_mol_of_atoms": 1.48, "density_g_per_cm3": 11.46, "volume_Å3_per_atom": 14.13, "magnetic_order": "antiferromagnetic", "kind_of_order_is_decided_in_this_method": true, "net_moment_μB_per_formula_unit": 0.0, "formation_energy_with_spin_orbit_eV_per_atom": -0.557, "band_gap_with_spin_orbit_eV": 0.0, "states_at_fermi_level_with_spin_orbit_per_eV_per_atom": 0.63, "dimensions_of_bonding": 3, "is_polar": false, "nearest_neighbours_Å": {"Co–Rh": 2.59, "Rh–Zn": 2.59, "Hf–Rh": 2.69}, "neighbours": {"Hf": "8 Rh at 2.69 Å and 6 Zn (4 at 3.04 and 2 at 3.06 Å)", "Co": "8 Rh at 2.59 Å and 6 Zn (4 at 3.04 and 2 at 3.06 Å)", "Rh": "2 Co at 2.59 Å, 4 Zn (2 at 2.59 and 2 at 2.69 Å), 2 Hf at 2.69 Å and 5 Rh (1 at 2.90 and 4 at 3.04 Å)", "Zn1": "8 Rh at 2.59 Å, 4 Co at 3.04 Å and 2 Hf at 3.06 Å", "Zn2": "8 Rh at 2.69 Å, 4 Hf at 3.04 Å and 2 Co at 3.06 Å"}, "lowest_mixture_of_other_formulas": [{"formula": "HfRh6Zn5", "space_group": "Cmmm", "share_of_atoms": 0.375, "formation_energy_eV_per_atom": -0.622, "structure_is_from": "Alexandria"}, {"formula": "HfRh3", "space_group": "Pm-3m", "share_of_atoms": 0.25, "formation_energy_eV_per_atom": -0.779, "structure_is_from": "the Materials Project"}, {"formula": "HfRh4Zn3", "space_group": "P4/mmm", "share_of_atoms": 0.25, "formation_energy_eV_per_atom": -0.709, "structure_is_from": "OQMD"}, {"formula": "Co", "share_of_atoms": 0.125}], "energy_above_that_mixture_meV_per_atom": 48}, "structure": {"cell": {"a": 4.298, "c": 6.118}, "sites": [["Hf", "1a", 0, 0, 0], ["Co", "1d", 0.5, 0.5, 0.5], ["Rh", "4i", 0, 0.5, 0.2632], ["Zn", "1b", 0, 0, 0.5], ["Zn", "1c", 0.5, 0.5, 0]], "relaxed_in": "r²SCAN", "before_relaxation": {"source": "a calculated one from the Open Quantum Materials Database", "space_group": "P4/mmm", "cell": {"a": 4.335, "c": 6.135}, "sites": [["Hf", "1a", 0, 0, 0], ["Co", "1d", 0.5, 0.5, 0.5], ["Rh", "4i", 0, 0.5, 0.2619], ["Zn", "1b", 0, 0, 0.5], ["Zn", "1c", 0.5, 0.5, 0]]}}, "notes_on_the_results": {"notes": ["The formation energy is relative to hcp Hf, ferromagnetic fcc Co (lower in r²SCAN than its usual form), fcc Rh and hcp Zn."]}, "run_times": {"relaxation_and_ground_state": ["The learned potential PET-OMat, first guess at the structure, which DFT may not use (8 atoms): 9 s on 4 vCPUs (AMD EPYC).", "r²SCAN single point, 10 runs: from 13 s (8 atoms, 256 k-points, light settings) to 66 s (16 atoms, 128 k-points, spin-polarised, light settings) on 4 vCPUs (Intel Xeon), summing to 7.0 min.", "r²SCAN single point (16 atoms, 384 k-points, spin-polarised): 70 s on 16 vCPUs (Intel Xeon).", "r²SCAN relaxation, 4 runs (spin-polarised): from 8 s (8 atoms, 360 k-points, 5 steps) to 53 s (16 atoms, 243 k-points, 5 steps) on 16 vCPUs, summing to 94 s.", "r²SCAN single point with band energies (16 atoms, 384 k-points, bands at 121 k-points, spin-polarised): 66 s on 16 vCPUs (Intel Xeon).", "r²SCAN single point with density of states (16 atoms, 147 k-points, 1,176-point k-mesh for the density of states, spin-polarised): 41 s on 16 vCPUs (Intel Xeon).", "r²SCAN+SOC single point with density of states (16 atoms, 147 k-points, 1,176-point k-mesh for the density of states): 2.2 min on 16 vCPUs (Intel Xeon).", "Together these used 2.3 vCPU-hours."]}}